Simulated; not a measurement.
{"formula": "TlSe", "space_group": "I4/mcm", "property": "sound speeds, the Debye temperature, and rough estimates of the thermal conductivity", "method": {"name": "Christoffel's equation for sound, starting from the crystal as relaxed in r²SCAN", "program": "VASP 6.6.1", "run_in": "r²SCAN", "by_quantity": ["Debye temperature, longitudinal speed of sound, transverse speed of sound: r²SCAN, from the elastic constants"], "in_general": "The elastic constants, from strained cells in the ground state's own method, give the speeds and the Debye temperature. Cahill's model gives the conductivity of a glass, and Slack's formula a rough one for the crystal, with no scattering calculated and the anharmonicity guessed from Poisson's ratio. In our test on 51 measured crystals, with r²SCAN's elastic constants, Slack's was typically off by a factor of 2.6, either way. The ground state's own program gives the stresses. Our own scripts fit the elastic constants to them, and apply the published formulas."}, "structure": {"cell": {"a": 8.146, "c": 7.082}, "sites": [["Tl", "4a", 0, 0, 0.25], ["Tl", "4b", 0, 0.5, 0.25], ["Se", "8h", 0.177, 0.677, 0]], "relaxed_in": "r²SCAN", "starting_structure": "a measured one from the Crystallography Open Database"}, "values": {"longitudinal_sound_speed_of_a_polycrystal_in_km/s": 2.34, "shear_sound_speed_of_a_polycrystal_in_km/s": 1.26, "Debye_mean_of_the_sound_speeds_in_km/s": 1.39, "highest_sound_speed_in_any_direction_in_km/s": 2.95, "lowest_sound_speed_in_any_direction_in_km/s": 1.14, "acoustic_impedance_of_a_polycrystal_in_MRayl": 18.7, "Debye_temperature_from_the_elastic_constants_in_K": 134, "least_lattice_thermal_conductivity_at_300_K_by_Cahill's_model_in_W/(m_K)": 0.28, "lattice_thermal_conductivity_at_300_K_by_Slack's_formula_in_W/(m_K)": 0.9}, "notes_on_the_results": {"notes": ["Sound, from the elastic constants by VASP's r²SCAN: in a polycrystal 2.34 km/s lengthwise and 1.26 in shear, from a bulk modulus of 26.7 GPa, a shear modulus of 12.8 GPa and a density of 8.01 g/cm³. Its acoustic impedance is 18.7 MRayl.", "The three waves' speeds in km/s are 2.25, 1.19 and 1.14 along a; 2.95, 1.14 and 1.14 along c. Over all directions they range from 1.14 to 2.95.", "Debye temperature: 134 K, from a mean speed of 1.39 km/s, which is over the single crystal's directions and weights the slowest waves most.", "Cahill's model gives 0.28 W/(m K) at 300 K for the conductivity that its lattice would have as a glass, which is roughly the least that it could have.", "Slack's formula gives 0.91 W/(m K) at 300 K, for 8 atoms in the primitive cell and a Grüneisen parameter of 1.73, which is only guessed from Poisson's ratio, 0.29. No scattering of phonons was calculated."]}, "run_times": {"this_calculation": ["The learned potential PET-OMat, finite-difference Hessian to precondition DFT's relaxation, 5 runs (8 atoms): 10 to 11 s each on 4 vCPUs (AMD EPYC), summing to 51 s.", "VASP, r²SCAN relaxation in a fixed cell for the elastic constants, 5 runs (8 atoms, 6×6×6 k-mesh): from 78 s (1 step) to 8.7 min (4 steps) on 16 vCPUs, summing to 27 min.", "Together these used 7.3 vCPU-hours."]}}